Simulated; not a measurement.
{"formula": "ZrNbRu2", "space_group": "P4/mmm", "property": "Bader charges", "method": {"name": "r²SCAN, with Bader's analysis of the density", "program": "our DFT code", "known_error": "In our tests on over 100 crystals, our DFT code's and VASP's mean charges of an element differed by 0.01 e in the median, and by about 0.3 e at most, in perchlorates, where our DFT code's match a calculation with all the electrons."}, "notes": ["A Bader charge is not an oxidation state: in a salt it's usually smaller, and in an alloy it also counts how the atoms share the space.", "Our own script averages the atoms' charges, and gives any maximum of the density on a bond between two like atoms of a non-metal or metalloid to those atoms.", "Electrons between the atoms, as in an electride, count as an atom's unless the density has a maximum there."], "caution": "The crystal's structure or ground state is in some doubt; see the notes after the results.", "structure": {"cell": {"a": 3.188, "c": 6.501}, "sites": [["Zr", "1a", 0, 0, 0], ["Nb", "1b", 0, 0, 0.5], ["Ru", "2h", 0.5, 0.5, 0.2591]], "relaxed_in": "r²SCAN", "starting_structure": "a calculated one from the Alexandria database"}, "values": {"mean_charges_e": {"Zr": 1.52, "Nb": 1.16, "Ru": -1.34}, "mean_basin_volumes_Å3": {"Zr": 12.9, "Nb": 13.5, "Ru": 19.8}}, "ground_state": {"method": "r²SCAN", "program": "our DFT code", "energy_above_hull_meV_per_atom": 56, "magnetic_order": "ferromagnetic", "kind_of_order_is_decided_in_this_method": false}, "notes_on_the_results": {"notes": ["The remaining notes are on the crystal's structure and ground state.", "The magnetic order is undecided, since the lowest states are too close to rank with confidence. DFT often gives a metal weak moments that the real one lacks, so this one's may not be real."]}, "run_times": {"this_property": ["Our DFT code, r²SCAN single point with Bader charges (4 atoms, 3,240 k-points, spin-polarised): 55 s on 4 vCPUs (AMD EPYC)."]}}